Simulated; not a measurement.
{"material": "amorphous Sb₂₉Se₇₁", "nominal_atomic_percent": {"Sb": 29.0, "Se": 71.0}, "how_its_cells_were_made": "A learned potential (a NEP) made 4 melts of about 100 atoms. Molecular dynamics on the forces of r²SCAN+rVV10, by our DFT code at Γ and a low cutoff, cooled them from 1200 to 300 K at 14 K/ps, under 0.3 GPa. The same functional and build, without spin, then relaxed each glass's atoms and volume at 0 K. The load was chosen to bring six trial glasses near their measured densities when a learned potential cooled them. So fast a quench leaves more disorder than a real glass has, and keeps some of its melt's bonds. The composition may really crystallise or unmix.", "cell": "Number 1 of 4. One cell's values scatter about the glass's.", "atoms_in_the_cell": {"Sb": 28, "Se": 69}, "structure": {"method": "A quench on DFT's forces, last relaxed in r²SCAN+rVV10 by our DFT code.", "cubic_cell_side_angstrom": 14.456, "positions_angstrom": {"Sb": [[2.31, 12.9, 5.91], [2.45, 2.09, 3.55], [10.27, 3.23, 7.35], [13.02, 0.94, 12.91], [11.19, 9.35, 7.57], [6.36, 3.2, 3.84], [13.85, 7.98, 2.84], [7.69, 8.03, 8.99], [10.27, 12.06, 5.78], [2.31, 13.06, 9.63], [8.91, 6.53, 2.24], [2.45, 5.89, 2.53], [9.55, 12.26, 10.01], [11.73, 14.22, 2.21], [5.7, 11.69, 7.98], [14.41, 6.93, 6.76], [0.7, 3.58, 9.18], [4.11, 1.62, 11.64], [5.83, 5.16, 14.34], [11.58, 4.7, 10.36], [3.82, 5.19, 10.94], [8.24, 6.5, 5.93], [4.43, 5.03, 6.42], [8.0, 3.62, 11.0], [11.89, 3.6, 3.46], [0.31, 8.04, 12.48], [5.61, 13.67, 1.17], [7.28, 8.57, 13.74]], "Se": [[5.72, 0.02, 3.72], [2.0, 13.75, 14.08], [11.29, 5.55, 1.83], [1.82, 4.4, 4.61], [2.75, 3.6, 12.69], [4.04, 8.57, 8.92], [1.3, 2.59, 1.24], [11.71, 7.07, 11.45], [12.58, 14.08, 10.65], [6.65, 2.71, 12.96], [13.69, 3.63, 11.37], [6.04, 11.19, 1.82], [6.75, 5.37, 7.75], [12.57, 6.9, 4.96], [6.96, 6.39, 12.31], [10.54, 9.52, 3.4], [13.39, 4.6, 7.54], [0.15, 13.24, 4.52], [3.61, 9.21, 6.74], [5.62, 5.76, 4.2], [9.39, 12.94, 2.72], [9.71, 10.88, 1.62], [4.13, 10.37, 13.88], [13.43, 8.57, 8.54], [1.67, 0.62, 11.09], [8.03, 12.84, 8.0], [7.48, 11.71, 11.65], [9.41, 4.03, 5.01], [7.19, 13.97, 12.33], [1.63, 10.53, 6.84], [7.91, 4.35, 1.23], [12.8, 10.54, 0.08], [9.87, 6.67, 8.07], [10.32, 1.94, 2.18], [4.88, 2.52, 5.96], [4.99, 11.03, 3.91], [9.63, 7.92, 0.17], [12.9, 6.56, 13.44], [4.5, 2.63, 2.03], [5.88, 7.64, 1.19], [3.6, 8.73, 12.22], [0.55, 9.69, 0.07], [7.44, 9.16, 6.73], [1.72, 5.92, 9.56], [6.45, 12.58, 4.93], [0.74, 11.86, 2.71], [1.02, 14.23, 7.69], [10.54, 0.13, 5.18], [11.78, 12.02, 7.9], [11.96, 1.35, 6.59], [12.3, 10.55, 12.25], [12.22, 10.89, 4.31], [1.87, 8.09, 3.76], [13.71, 12.1, 11.12], [2.53, 7.0, 13.44], [4.55, 3.08, 9.53], [13.42, 2.26, 1.49], [11.39, 13.65, 14.07], [3.72, 12.44, 12.92], [8.21, 1.81, 7.86], [5.59, 10.2, 10.14], [9.83, 9.61, 9.88], [4.7, 13.9, 9.01], [2.55, 13.14, 1.83], [0.03, 5.8, 1.58], [9.14, 1.43, 10.02], [7.98, 13.76, 0.1], [10.55, 1.65, 13.12], [10.15, 4.09, 12.54]]}}, "density": {"method": "The volume that r²SCAN+rVV10 gave in our DFT code, after its own quench.", "known_error": "It wasn't checked against measurements of glasses with Sb or Te.", "g_per_cm3": 4.87}, "thermal_conductivity": {"method": "Calculated by the harmonic theory of Allen and Feldman, in r²SCAN+rVV10 without spin, by our plane-wave PAW DFT code. That relaxed the cell's atoms again at its volume, to 0.003 eV/Å, and found its force constants by perturbation theory, at 300 eV and Γ. They were interpolated to 4×4×4 wavevectors, with the long-ranged forces of the Born charges. A mode's diffusivity sums its couplings to the others by the heat flux, and we gave that sum's delta function a Gaussian's standard deviation of 0.33 meV, which is four spacings of the lower half of the modes. The modes have Bose–Einstein statistics, and the structure is frozen at every temperature. Anharmonicity, the long free paths of sound waves, any electrons' heat and a film's interfaces are left out.", "known_error": "It usually reads low, and it failed its check on changes. For about 35 chalcogenide glasses and films at room temperature, it gave a median of about 0.75 of the measured value, and 0.6 to 1.15 for eight in ten. Most bulk selenides read about 0.7, as did Ge₂Sb₂Te₅, the best-measured film, while one laboratory's films and two Te-rich glasses mostly read high. It followed the changes among bulk Ge–Ga–Se glasses, but among like tellurides it did worse than assuming none. Other temperatures are unchecked, and many such glasses soften or crystallise below 600 K. Those checks were on cells that learned potentials had cooled, and none has tested cells that DFT cooled.", "at_300_k_w_per_m_k": 0.15, "along_x_y_and_z_at_300_k_w_per_m_k": [0.141, 0.158, 0.151], "by_temperature_w_per_m_k": {"100 K": 0.137, "150 K": 0.145, "200 K": 0.148, "250 K": 0.149, "300 K": 0.15, "400 K": 0.151, "500 K": 0.151, "600 K": 0.152}}, "dielectric_response": {"method": "Perturbation theory in r²SCAN+rVV10 by our DFT code, on one shifted k-point, with the ions' part from the harmonic modes at Γ. One soft mode can dominate that part in a cell.", "known_error": "These weren't checked against measurements, and defect levels in a quenched cell's gap can inflate them. In 99 chalcogenide cells the electronic constant was a median 6% above that of a method in VASP, and the static one 9%. In this cell, the program warned that the k-points may be too few for this response.", "electronic_dielectric_constant": 9.24, "static_dielectric_constant": 25.1, "mean_born_charges_e": {"Sb": 2.9, "Se": -1.18}}, "run_times": ["r²SCAN+rVV10 relaxation, perturbation theory with a field and Allen–Feldman sums in our DFT code (97 atoms): 2,791 s on 16 vCPUs (Intel Xeon)."]}